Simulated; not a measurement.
{"material": "CoAl on 4H-SiC(000-1)", "family": "contacts to silicon carbide", "design": {"semiconductor": "4H-SiC", "face": "(000-1)", "contact": "CoAl"}, "name": "CoAl on 4H-SiC(000-1)", "semiconductor": "4H-SiC", "semiconductor_face": "(000-1)", "contact": "CoAl", "contact_structure": "CsCl type", "contact_space_group": "Pm-3m", "spin": "none, so any magnetic order is left out", "terminating_element": null, "segregated_element": null, "method": "Periodic cells of alternating semiconductor and contact, each with two interfaces and its own orientation of the contact, which takes the strain. The learned potential PET-MAD chose each cell's endings and arrangement. Our DFT code then relaxed all but the semiconductor's middle in r²SCAN (PAW, 480 eV). A barrier joins r²SCAN's Fermi level to the bulk's HSE06 band edges through the electrostatic potential in that middle, with spin–orbit coupling in the valence edge. It is the named face's, and the interface energy is the mean of that face's and the opposite one's. The interface energy is against the bulk semiconductor and the strained contact, whose strain energy is the learned potential's, at the chemical potentials given, which are in the middle of any range that is left free, and against the pure element for any added atoms. That with no reservoir has each cell at the potentials that favour it least, of those that the two crystals allow. A relaxation has settled once its forces are under 0.12 eV/Å and the next step promises under 0.03 eV, or once they are under 0.35 eV/Å and two steps have gained under 0.03 eV.", "check_against_measurements": {"summary": "This method failed its comparison with measurements on such contacts. Against 8 published barriers of cleanly laid or reacted contacts on bare 6H-SiC, it was 0.39 eV off (root mean square), and 0.18 eV too high on average. Seven more, on oxygen-covered 3C-SiC, were 0.71 eV too low. Over all 15, the difference between two contacts was 0.51 eV off, which is worse than the 0.41 eV of predicting none, and had the right sign in only 12 of 23 pairs that differ by 0.2 eV or more. Most compounds, and interface energies, are unchecked. The calculated gaps are 0.11 to 0.14 eV under the measured ones in Hara's thesis (Kyoto University). So these values are this method's, and aren't known to be a real contact's.", "properties": {}}, "notes": ["on this polar face the barrier is rough, as the potential's slope in the semiconductor's middle is followed in a straight line to the face", "every interface is clean and at 0 K; the search lets the outer 3 to 4 Å of each crystal mix, which for a reactive metal can take up most or all of the contact, as that may be only 11 Å thick", "the search is short and can miss the lowest arrangement, and the barriers have no image lowering or band bending", "the k-mesh is shifted to leave out the zone's centre, so states at a band's very edge aren't sampled; a negative barrier means that the Fermi level lies in the band, and its size is rough", "VASP supplied the band edges' small steps from the k-mesh to the true extrema, and the spin–orbit shift", "the search could add or remove outer atoms, so the element that meets the contact needn't be the one that usually ends this face"], "electron_barrier_eV": 1.07, "hole_barrier_eV": 2.07, "hse06_band_gap_eV": 3.14, "interface_energy_J_per_m2": 1.64, "interface_energy_with_no_reservoir_J_per_m2": 2.08, "values_are": "means over the cells", "cells_without_a_result": 0, "barrier_standard_error_eV": 0.16, "barrier_standard_error_is": "from the 0.27 eV by which such a contact's cells usually scatter", "chemical_potentials_against_the_elements_eV": {"Si": -0.36, "C": -0.36, "Co": -0.54, "Al": -0.54}, "cells": [{"contact_face": "(100)", "contact_strains_percent": [-2.0, -5.7], "area_angstrom2": 73.7, "formula": "C72Al50Co51Si81", "electron_barrier_eV": 0.94, "hole_barrier_eV": 2.2, "interface_energy_J_per_m2": 1.52, "rough_electron_barrier_at_the_opposite_face_eV": 1.74, "k_mesh": [6, 2, 1], "largest_force_eV_per_angstrom": 0.107, "relaxation_settled": true, "thickest_mixed_layer_angstrom": 0.0, "contact_atoms": 101, "contact_atoms_over_3.6_angstrom_from_the_semiconductors": 70, "structure_from_the_learned_potential": {"lattice_angstrom": [[4.614, 2.664, 0.0], [-9.227, 10.655, 0.0], [-4.343, 1.751, 37.364]], "species": ["Al", "Al", "Al", "Al", "Al", "Al", "Al", "Al", "Al", "Al", "Co", "Co", "Co", "Co", "Co", "Co", "Co", "Co", "Co", "Co", "Al", "Al", "Al", "Al", "Al", "Al", "Al", "Al", "Al", "Al", "Co", "Si", "Si", "Si", "Si", "Si", "Si", "Si", "Si", "Si", "C", "C", "C", "C", "C", "C", "C", "C", "C", "Si", "Si", "Si", "Si", "Si", "Si", "Si", "Si", "Si", "C", "C", "C", "C", "C", "C", "C", "C", "C", "Si", "Si", "Si", "Si", "Si", "Si", "Si", "Si", "Si", "C", "C", "C", "C", "C", "C", "C", "C", "C", "Si", "Si", "Si", "Si", "Si", "Si", "Si", "Si", "Si", "C", "C", "C", "C", "C", "C", "C", "C", "C", "Si", "Si", "Si", "Si", "Si", "Si", "Si", "Si", "Si", "C", "C", "C", "C", "C", "C", "C", "C", "C", "Si", "Si", "Si", "Si", "Si", "Si", "Si", "Si", "Si", "C", "C", "C", "C", "C", "C", "C", "C", "C", "Si", "Si", "Si", "Si", "Si", "Si", "Si", "Si", "Si", "C", "C", "C", "C", "C", "C", "C", "C", "C", "Si", "Si", "Si", "Si", "Si", "Si", "Si", "Si", "Si", "C", "C", "C", "C", "C", "C", "C", "C", "C", "Si", "Si", "Si", "Si", "Si", "Si", "Si", "Si", "Si", "Co", "Co", "Co", "Co", "Co", "Co", "Co", "Co", "Co", "Co", "Al", "Al", "Al", "Al", "Al", "Al", "Al", "Al", "Al", "Al", "Co", "Co", "Co", "Co", "Co", "Co", "Co", "Co", "Co", "Co", "Al", "Al", "Al", "Al", "Al", "Al", "Al", "Al", "Al", "Al", "Co", "Co", "Co", "Co", "Co", "Co", "Co", "Co", "Co", "Co", "Al", "Al", "Al", "Al", "Al", "Al", "Al", "Al", "Al", "Al", "Co", "Co", "Co", "Co", "Co", "Co", "Co", "Co", "Co", "Co"], "cartesian_positions_angstrom": [[-2.798, 5.321, -15.951], [-1.404, 2.906, -15.949], [-4.192, 7.722, -15.951], [-0.021, 0.497, -15.948], [-0.492, 6.658, -15.946], [0.907, 4.234, -15.945], [-1.888, 9.054, -15.947], [2.285, 1.825, -15.944], [-3.265, 11.431, -15.93], [-5.572, 10.098, -15.93], [-0.932, 4.787, -14.509], [-4.656, 5.877, -14.495], [2.764, 3.68, -14.494], [0.442, 2.363, -14.472], [-2.344, 7.188, -14.474], [1.369, 6.116, -14.465], [-6.039, 8.241, -14.448], [-5.106, 11.954, -14.447], [-7.425, 10.63, -14.445], [-3.731, 9.559, -14.445], [-2.788, 5.368, -13.066], [-1.358, 2.889, -13.064], [-0.482, 6.679, -13.007], [0.93, 4.23, -13.004], [-0.019, 0.463, -12.955], [-4.221, 7.74, -12.956], [-1.848, 8.989, -12.943], [2.25, 1.891, -12.943], [-3.234, 11.367, -12.936], [-5.612, 10.157, -12.938], [1.442, 6.16, -11.736], [-1.546, 8.049, -10.441], [1.581, 2.635, -10.44], [0.013, 0.02, -10.423], [-4.593, 7.998, -10.421], [-3.07, 10.698, -10.415], [-6.114, 10.645, -10.41], [-3.095, 5.345, -10.364], [-1.535, 2.642, -10.364], [-0.033, 5.311, -10.343], [-1.557, 6.24, -9.791], [0.008, 3.527, -9.789], [-3.081, 8.913, -9.764], [-7.666, 11.527, -9.764], [-4.611, 11.569, -9.758], [-6.131, 8.873, -9.759], [-4.618, 6.224, -9.76], [3.079, 3.548, -9.759], [1.531, 6.216, -9.714], [-3.078, 8.894, -7.879], [-7.681, 11.538, -7.878], [-1.546, 6.228, -7.879], [-4.612, 11.552, -7.875], [-6.145, 8.881, -7.875], [0.004, 3.543, -7.878], [-4.619, 6.222, -7.871], [3.076, 3.548, -7.87], [1.532, 6.215, -7.85], [-1.536, 4.444, -7.264], [-3.08, 7.112, -7.255], [0.003, 1.773, -7.255], [-4.614, 9.776, -7.25], [-7.684, 9.767, -7.25], [-0.006, 7.107, -7.252], [1.535, 4.437, -7.251], [-6.152, 12.433, -7.247], [-6.152, 7.106, -7.247], [0.001, 1.776, -5.355], [-7.688, 9.769, -5.355], [-6.15, 12.432, -5.353], [-6.152, 7.107, -5.353], [-4.613, 9.77, -5.355], [-0.003, 7.107, -5.352], [-3.077, 7.107, -5.355], [1.538, 4.438, -5.352], [-1.535, 4.443, -5.357], [1.538, 0.89, -4.721], [-6.151, 8.881, -4.72], [-4.612, 11.545, -4.72], [-4.613, 6.217, -4.722], [-3.076, 8.881, -4.721], [-3.076, 3.554, -4.726], [-1.539, 6.216, -4.724], [3.076, 3.553, -4.722], [-0.001, 3.553, -4.723], [1.538, 0.888, -2.832], [-6.152, 8.879, -2.832], [-4.614, 11.543, -2.832], [-4.614, 6.215, -2.832], [-3.076, 8.879, -2.832], [-3.076, 3.552, -2.832], [-1.538, 6.215, -2.832], [3.076, 3.552, -2.832], [0.0, 3.552, -2.832], [-6.152, 10.655, -2.209], [-4.614, 7.991, -2.209], [-3.076, 10.655, -2.209], [-3.076, 5.327, -2.209], [-1.538, 7.991, -2.209], [-1.538, 2.664, -2.209], [0.0, 5.327, -2.209], [0.0, 0.0, -2.209], [1.538, 2.664, -2.209], [-6.152, 10.655, -0.315], [-4.614, 7.991, -0.315], [-3.076, 10.655, -0.315], [-3.076, 5.327, -0.315], [-1.538, 7.991, -0.315], [-1.538, 2.664, -0.315], [0.0, 5.327, -0.315], [0.0, 0.0, -0.315], [1.538, 2.664, -0.315], [1.538, 0.888, 0.315], [-6.152, 8.879, 0.315], [-4.614, 11.543, 0.315], [-4.614, 6.215, 0.315], [-3.076, 8.879, 0.315], [-3.076, 3.552, 0.315], [-1.538, 6.215, 0.315], [3.076, 3.552, 0.315], [0.0, 3.552, 0.315], [1.538, 0.888, 2.203], [-6.152, 8.879, 2.203], [-4.614, 11.543, 2.203], [-4.614, 6.215, 2.203], [-3.076, 8.879, 2.203], [-3.076, 3.552, 2.203], [-1.538, 6.215, 2.203], [3.076, 3.552, 2.203], [0.0, 3.552, 2.203], [0.0, 1.776, 2.826], [-7.69, 9.767, 2.826], [-6.152, 12.431, 2.826], [-6.152, 7.103, 2.826], [-4.614, 9.767, 2.826], [0.0, 7.103, 2.826], [-3.076, 7.103, 2.826], [1.538, 4.44, 2.826], [-1.538, 4.44, 2.826], [0.001, 1.775, 4.717], [-7.689, 9.767, 4.717], [-6.142, 12.436, 4.728], [-6.159, 7.108, 4.712], [-4.608, 9.758, 4.722], [-0.008, 7.111, 4.712], [-3.073, 7.092, 4.712], [1.532, 4.448, 4.721], [-1.537, 4.43, 4.712], [1.547, 0.892, 5.348], [-6.159, 8.887, 5.354], [-4.602, 11.53, 5.379], [-4.627, 6.23, 5.341], [-3.067, 8.859, 5.354], [-3.088, 3.569, 5.354], [-1.531, 6.195, 5.341], [3.07, 3.568, 5.378], [0.004, 3.54, 5.354], [-7.662, 11.556, 7.218], [-1.522, 6.168, 7.218], [-4.644, 6.249, 7.218], [0.006, 3.533, 7.235], [-6.161, 8.889, 7.235], [-3.05, 8.818, 7.237], [-3.114, 3.601, 7.236], [3.042, 3.598, 7.27], [-4.589, 11.487, 7.272], [0.009, 0.004, 7.784], [-3.118, 5.412, 7.852], [-1.484, 7.908, 7.852], [-4.64, 8.041, 7.869], [0.032, 5.274, 7.868], [-3.017, 10.573, 7.887], [-1.579, 2.752, 7.888], [1.546, 2.645, 7.911], [-6.161, 10.666, 7.913], [0.0, 0.014, 9.573], [-3.341, 5.827, 9.712], [-1.235, 7.506, 9.712], [-2.746, 10.123, 9.738], [-1.832, 3.215, 9.738], [0.207, 4.996, 9.754], [-4.793, 8.33, 9.755], [1.593, 2.571, 9.833], [-6.199, 10.74, 9.835], [0.695, 6.789, 11.003], [-2.998, 7.856, 11.004], [-1.595, 5.454, 11.007], [-5.296, 6.541, 11.007], [-5.803, 12.626, 11.134], [-8.028, 11.341, 11.145], [2.029, 4.399, 11.144], [-4.399, 10.205, 11.148], [-0.196, 3.108, 11.159], [-6.628, 8.923, 11.161], [-1.141, 7.322, 12.629], [-3.454, 6.001, 12.63], [-3.905, 12.104, 12.635], [-0.694, 1.214, 12.634], [-2.081, 3.62, 12.654], [-2.515, 9.701, 12.655], [0.229, 4.951, 12.678], [-4.822, 8.372, 12.682], [1.619, 2.54, 12.711], [-6.214, 10.78, 12.713], [0.696, 6.809, 14.108], [-1.614, 5.476, 14.108], [-5.289, 6.513, 14.11], [-2.978, 7.848, 14.11], [-5.749, 12.658, 14.108], [-8.073, 11.316, 14.108], [2.083, 4.412, 14.116], [-0.234, 3.075, 14.116], [-6.677, 8.908, 14.12], [-4.36, 10.246, 14.121], [-3.909, 12.115, 15.577], [-0.686, 1.204, 15.574], [-2.073, 3.608, 15.579], [-3.45, 5.996, 15.587], [-4.829, 8.383, 15.581], [-6.217, 10.785, 15.573], [1.622, 2.534, 15.57], [0.235, 4.939, 15.576], [-1.143, 7.326, 15.587], [-2.521, 9.713, 15.584], [-8.065, 11.322, 17.023], [-0.222, 3.067, 17.026], [-1.605, 5.464, 17.044], [-2.986, 7.857, 17.05], [-4.371, 10.253, 17.034], [-5.758, 12.654, 17.023], [2.084, 4.398, 17.026], [0.702, 6.795, 17.043], [-5.293, 6.525, 17.047], [-6.677, 8.922, 17.033], [-3.914, 12.124, 18.488], [-0.684, 1.199, 18.485], [-2.064, 3.592, 18.494], [-3.448, 5.993, 18.505], [-4.834, 8.394, 18.5], [-6.221, 10.793, 18.488], [1.623, 2.531, 18.484], [0.242, 4.924, 18.494], [-1.141, 7.326, 18.506], [-2.527, 9.725, 18.501], [-8.069, 11.326, 19.939], [-0.218, 3.054, 19.942], [-1.598, 5.454, 19.949], [-2.986, 7.861, 19.971], [-4.376, 10.265, 19.943], [-5.764, 12.659, 19.94], [2.088, 4.387, 19.942], [0.709, 6.786, 19.948], [-5.291, 6.53, 19.952], [-6.682, 8.934, 19.942]]}, "structure_relaxed_in_r2scan": {"lattice_angstrom": [[4.614, 2.664, 0.0], [-9.227, 10.655, 0.0], [-4.329, 1.758, 37.385]], "species": ["Al", "Al", "Al", "Al", "Al", "Al", "Al", "Al", "Al", "Al", "Co", "Co", "Co", "Co", "Co", "Co", "Co", "Co", "Co", "Co", "Al", "Al", "Al", "Al", "Al", "Al", "Al", "Al", "Al", "Al", "Co", "Si", "Si", "Si", "Si", "Si", "Si", "Si", "Si", "Si", "C", "C", "C", "C", "C", "C", "C", "C", "C", "Si", "Si", "Si", "Si", "Si", "Si", "Si", "Si", "Si", "C", "C", "C", "C", "C", "C", "C", "C", "C", "Si", "Si", "Si", "Si", "Si", "Si", "Si", "Si", "Si", "C", "C", "C", "C", "C", "C", "C", "C", "C", "Si", "Si", "Si", "Si", "Si", "Si", "Si", "Si", "Si", "C", "C", "C", "C", "C", "C", "C", "C", "C", "Si", "Si", "Si", "Si", "Si", "Si", "Si", "Si", "Si", "C", "C", "C", "C", "C", "C", "C", "C", "C", "Si", "Si", "Si", "Si", "Si", "Si", "Si", "Si", "Si", "C", "C", "C", "C", "C", "C", "C", "C", "C", "Si", "Si", "Si", "Si", "Si", "Si", "Si", "Si", "Si", "C", "C", "C", "C", "C", "C", "C", "C", "C", "Si", "Si", "Si", "Si", "Si", "Si", "Si", "Si", "Si", "C", "C", "C", "C", "C", "C", "C", "C", "C", "Si", "Si", "Si", "Si", "Si", "Si", "Si", "Si", "Si", "Co", "Co", "Co", "Co", "Co", "Co", "Co", "Co", "Co", "Co", "Al", "Al", "Al", "Al", "Al", "Al", "Al", "Al", "Al", "Al", "Co", "Co", "Co", "Co", "Co", "Co", "Co", "Co", "Co", "Co", "Al", "Al", "Al", "Al", "Al", "Al", "Al", "Al", "Al", "Al", "Co", "Co", "Co", "Co", "Co", "Co", "Co", "Co", "Co", "Co", "Al", "Al", "Al", "Al", "Al", "Al", "Al", "Al", "Al", "Al", "Co", "Co", "Co", "Co", "Co", "Co", "Co", "Co", "Co", "Co"], "cartesian_positions_angstrom": [[-2.809, 5.317, -15.951], [-1.415, 2.903, -15.947], [-4.206, 7.721, -15.953], [-0.03, 0.488, -15.947], [-0.507, 6.655, -15.942], [0.894, 4.228, -15.939], [-1.902, 9.048, -15.944], [2.272, 1.82, -15.939], [-3.277, 11.423, -15.926], [-5.585, 10.094, -15.927], [-0.949, 4.782, -14.497], [-4.665, 5.873, -14.502], [2.753, 3.68, -14.498], [0.42, 2.362, -14.464], [-2.359, 7.174, -14.466], [1.357, 6.113, -14.464], [-6.053, 8.239, -14.448], [-5.119, 11.946, -14.446], [-7.444, 10.632, -14.436], [-3.741, 9.546, -14.438], [-2.822, 5.358, -13.057], [-1.385, 2.871, -13.058], [-0.488, 6.675, -13.014], [0.922, 4.232, -13.013], [-0.032, 0.427, -12.947], [-4.26, 7.75, -12.948], [-1.856, 8.964, -12.946], [2.221, 1.902, -12.943], [-3.246, 11.333, -12.933], [-5.649, 10.166, -12.932], [1.434, 6.156, -11.722], [-1.534, 8.066, -10.453], [1.604, 2.63, -10.452], [0.014, 0.031, -10.426], [-4.58, 7.989, -10.427], [-3.069, 10.716, -10.425], [-6.096, 10.632, -10.426], [-3.092, 5.341, -10.353], [-1.536, 2.644, -10.352], [-0.032, 5.309, -10.336], [-1.553, 6.244, -9.786], [0.016, 3.524, -9.785], [-3.073, 8.92, -9.765], [-7.653, 11.525, -9.764], [-4.606, 11.578, -9.752], [-6.118, 8.869, -9.752], [-4.606, 6.222, -9.742], [3.085, 3.556, -9.742], [1.534, 6.214, -9.717], [-3.074, 8.901, -7.886], [-7.67, 11.534, -7.885], [-1.545, 6.234, -7.878], [-4.608, 11.556, -7.879], [-6.137, 8.879, -7.879], [0.012, 3.538, -7.878], [-4.614, 6.224, -7.869], [3.083, 3.549, -7.869], [1.532, 6.213, -7.849], [-1.533, 4.443, -7.262], [-3.075, 7.117, -7.247], [0.011, 1.771, -7.246], [-4.609, 9.779, -7.241], [-7.678, 9.766, -7.241], [-0.001, 7.106, -7.242], [1.54, 4.438, -7.242], [-6.148, 12.435, -7.237], [-6.146, 7.106, -7.237], [0.007, 1.774, -5.356], [-7.684, 9.767, -5.356], [-6.149, 12.431, -5.353], [-6.15, 7.106, -5.354], [-4.611, 9.773, -5.356], [-0.001, 7.106, -5.352], [-3.075, 7.111, -5.356], [1.54, 4.438, -5.352], [-1.534, 4.442, -5.358], [1.541, 0.888, -4.714], [-6.147, 8.881, -4.714], [-4.611, 11.547, -4.714], [-4.611, 6.217, -4.716], [-3.074, 8.882, -4.714], [-3.074, 3.553, -4.721], [-1.538, 6.217, -4.719], [3.079, 3.554, -4.716], [0.0, 3.552, -4.719], [1.538, 0.888, -2.832], [-6.152, 8.879, -2.832], [-4.614, 11.543, -2.832], [-4.614, 6.215, -2.832], [-3.076, 8.879, -2.832], [-3.076, 3.552, -2.832], [-1.538, 6.215, -2.832], [3.076, 3.552, -2.832], [0.0, 3.552, -2.832], [-6.152, 10.655, -2.209], [-4.614, 7.991, -2.209], [-3.076, 10.655, -2.209], [-3.076, 5.327, -2.209], [-1.538, 7.991, -2.209], [-1.538, 2.664, -2.209], [0.0, 5.327, -2.209], [0.0, 0.0, -2.209], [1.538, 2.664, -2.209], [-6.152, 10.655, -0.315], [-4.614, 7.991, -0.315], [-3.076, 10.655, -0.315], [-3.076, 5.327, -0.315], [-1.538, 7.991, -0.315], [-1.538, 2.664, -0.315], [0.0, 5.327, -0.315], [0.0, 0.0, -0.315], [1.538, 2.664, -0.315], [1.538, 0.888, 0.315], [-6.152, 8.879, 0.315], [-4.614, 11.543, 0.315], [-4.614, 6.215, 0.315], [-3.076, 8.879, 0.315], [-3.076, 3.552, 0.315], [-1.538, 6.215, 0.315], [3.076, 3.552, 0.315], [0.0, 3.552, 0.315], [1.538, 0.888, 2.203], [-6.152, 8.879, 2.203], [-4.614, 11.543, 2.203], [-4.614, 6.215, 2.203], [-3.076, 8.879, 2.203], [-3.076, 3.552, 2.203], [-1.538, 6.215, 2.203], [3.076, 3.552, 2.203], [0.0, 3.552, 2.203], [0.0, 1.776, 2.826], [-7.69, 9.767, 2.826], [-6.152, 12.431, 2.826], [-6.152, 7.103, 2.826], [-4.614, 9.767, 2.826], [0.0, 7.103, 2.826], [-3.076, 7.103, 2.826], [1.538, 4.44, 2.826], [-1.538, 4.44, 2.826], [0.001, 1.774, 4.721], [-7.689, 9.768, 4.721], [-6.143, 12.435, 4.737], [-6.16, 7.108, 4.712], [-4.61, 9.756, 4.726], [-0.009, 7.11, 4.712], [-3.074, 7.09, 4.711], [1.532, 4.446, 4.726], [-1.538, 4.428, 4.712], [1.545, 0.891, 5.35], [-6.162, 8.886, 5.351], [-4.6, 11.528, 5.382], [-4.63, 6.231, 5.333], [-3.066, 8.856, 5.349], [-3.09, 3.57, 5.349], [-1.531, 6.192, 5.333], [3.07, 3.569, 5.382], [0.002, 3.537, 5.351], [-7.666, 11.555, 7.229], [-1.522, 6.168, 7.212], [-4.645, 6.25, 7.212], [-0.001, 3.532, 7.24], [-6.168, 8.886, 7.24], [-3.051, 8.816, 7.235], [-3.117, 3.603, 7.236], [3.033, 3.596, 7.287], [-4.596, 11.481, 7.287], [0.005, 0.002, 7.803], [-3.123, 5.422, 7.841], [-1.478, 7.901, 7.841], [-4.645, 8.045, 7.856], [0.033, 5.27, 7.856], [-3.016, 10.561, 7.898], [-1.588, 2.76, 7.898], [1.535, 2.643, 7.908], [-6.17, 10.66, 7.908], [0.013, 0.003, 9.603], [-3.341, 5.841, 9.708], [-1.226, 7.503, 9.708], [-2.724, 10.086, 9.763], [-1.852, 3.251, 9.765], [0.21, 4.997, 9.743], [-4.792, 8.334, 9.743], [1.59, 2.57, 9.832], [-6.204, 10.742, 9.832], [0.72, 6.779, 10.963], [-2.995, 7.886, 10.965], [-1.583, 5.453, 10.97], [-5.294, 6.554, 10.972], [-5.812, 12.623, 11.138], [-8.01, 11.353, 11.148], [2.035, 4.388, 11.144], [-4.407, 10.219, 11.145], [-0.182, 3.112, 11.154], [-6.619, 8.936, 11.153], [-1.138, 7.331, 12.596], [-3.445, 6.0, 12.597], [-3.901, 12.107, 12.629], [-0.69, 1.216, 12.628], [-2.076, 3.624, 12.637], [-2.511, 9.705, 12.637], [0.228, 4.963, 12.656], [-4.812, 8.368, 12.657], [1.62, 2.547, 12.702], [-6.208, 10.778, 12.704], [0.697, 6.816, 14.087], [-1.613, 5.483, 14.086], [-5.282, 6.512, 14.084], [-2.973, 7.847, 14.084], [-5.747, 12.66, 14.095], [-8.069, 11.319, 14.094], [2.083, 4.419, 14.101], [-0.233, 3.082, 14.101], [-6.67, 8.906, 14.102], [-4.354, 10.244, 14.104], [-3.904, 12.114, 15.569], [-0.685, 1.209, 15.566], [-2.076, 3.621, 15.573], [-3.447, 6.0, 15.581], [-4.818, 8.375, 15.573], [-6.212, 10.784, 15.568], [1.623, 2.539, 15.565], [0.231, 4.952, 15.57], [-1.141, 7.33, 15.581], [-2.512, 9.705, 15.576], [-8.063, 11.323, 17.022], [-0.222, 3.072, 17.026], [-1.604, 5.468, 17.058], [-2.983, 7.858, 17.063], [-4.366, 10.252, 17.034], [-5.756, 12.656, 17.023], [2.083, 4.404, 17.027], [0.702, 6.799, 17.056], [-5.289, 6.526, 17.058], [-6.673, 8.92, 17.031], [-3.911, 12.125, 18.494], [-0.682, 1.202, 18.491], [-2.064, 3.598, 18.507], [-3.445, 5.996, 18.522], [-4.829, 8.394, 18.513], [-6.218, 10.793, 18.496], [1.625, 2.533, 18.492], [0.243, 4.929, 18.507], [-1.14, 7.329, 18.522], [-2.523, 9.724, 18.512], [-8.068, 11.328, 19.95], [-0.216, 3.054, 19.956], [-1.596, 5.455, 19.972], [-2.985, 7.864, 19.996], [-4.375, 10.268, 19.958], [-5.763, 12.662, 19.951], [2.09, 4.389, 19.955], [0.71, 6.788, 19.973], [-5.289, 6.533, 19.975], [-6.681, 8.934, 19.958]]}}, {"contact_face": "(100)", "contact_strains_percent": [-4.7, -5.7], "area_angstrom2": 57.4, "formula": "C56Al32Co35Si63", "electron_barrier_eV": 1.05, "hole_barrier_eV": 2.08, "interface_energy_J_per_m2": 1.51, "rough_electron_barrier_at_the_opposite_face_eV": 1.07, "k_mesh": [6, 4, 1], "largest_force_eV_per_angstrom": 0.054, "relaxation_settled": true, "thickest_mixed_layer_angstrom": 0.0, "contact_atoms": 67, "contact_atoms_over_3.6_angstrom_from_the_semiconductors": 41, "structure_from_the_learned_potential": {"lattice_angstrom": [[4.614, 2.664, 0.0], [-7.689, 7.991, 0.0], [-2.327, 3.312, 34.758]], "species": ["Co", "Co", "Co", "Co", "Co", "Co", "Co", "Co", "Al", "Al", "Al", "Al", "Al", "Al", "Al", "Al", "Co", "Co", "Co", "Si", "Si", "Si", "Si", "Si", "Si", "Si", "C", "C", "C", "C", "C", "C", "C", "Si", "Si", "Si", "Si", "Si", "Si", "Si", "C", "C", "C", "C", "C", "C", "C", "Si", "Si", "Si", "Si", "Si", "Si", "Si", "C", "C", "C", "C", "C", "C", "C", "Si", "Si", "Si", "Si", "Si", "Si", "Si", "C", "C", "C", "C", "C", "C", "C", "Si", "Si", "Si", "Si", "Si", "Si", "Si", "C", "C", "C", "C", "C", "C", "C", "Si", "Si", "Si", "Si", "Si", "Si", "Si", "C", "C", "C", "C", "C", "C", "C", "Si", "Si", "Si", "Si", "Si", "Si", "Si", "C", "C", "C", "C", "C", "C", "C", "Si", "Si", "Si", "Si", "Si", "Si", "Si", "C", "C", "C", "C", "C", "C", "C", "Si", "Si", "Si", "Si", "Si", "Si", "Si", "Co", "Co", "Co", "Co", "Co", "Co", "Co", "Co", "Al", "Al", "Al", "Al", "Al", "Al", "Al", "Al", "Co", "Co", "Co", "Co", "Co", "Co", "Co", "Co", "Al", "Al", "Al", "Al", "Al", "Al", "Al", "Al", "Co", "Co", "Co", "Co", "Co", "Co", "Co", "Co", "Al", "Al", "Al", "Al", "Al", "Al", "Al", "Al"], "cartesian_positions_angstrom": [[-2.565, 7.851, -14.662], [2.438, 4.514, -14.657], [-1.23, 5.534, -14.658], [-3.516, 4.167, -14.658], [-3.904, 10.179, -14.63], [-4.856, 6.496, -14.608], [0.12, 3.207, -14.603], [-6.211, 8.847, -14.591], [-1.726, 3.694, -13.184], [-0.746, 7.319, -13.183], [0.608, 5.063, -13.172], [-3.007, 5.993, -13.173], [-4.347, 8.346, -13.158], [1.976, 2.723, -13.157], [-6.711, 6.989, -13.153], [-0.381, 1.354, -13.152], [0.08, 3.28, -11.781], [-4.812, 6.425, -11.781], [-6.207, 8.849, -11.747], [0.005, 5.295, -10.469], [-3.107, 5.355, -10.471], [-1.549, 2.654, -10.398], [-1.554, 7.992, -10.397], [-7.688, 7.995, -10.345], [1.605, 2.667, -10.296], [-4.58, 8.053, -10.295], [-3.094, 3.562, -9.848], [-1.543, 6.201, -9.847], [0.005, 3.55, -9.74], [-4.617, 6.228, -9.738], [-3.055, 8.898, -9.739], [3.1, 3.566, -9.739], [-6.136, 8.893, -9.679], [-3.085, 3.558, -7.914], [-1.539, 6.209, -7.914], [-0.002, 3.548, -7.865], [-4.62, 6.219, -7.864], [-3.066, 8.884, -7.842], [3.084, 3.562, -7.843], [-6.153, 8.88, -7.815], [-0.006, 7.102, -7.282], [-1.545, 4.439, -7.282], [1.534, 4.451, -7.268], [-3.071, 7.098, -7.266], [-4.608, 9.773, -7.236], [-6.149, 7.105, -7.23], [0.001, 1.782, -7.231], [-0.001, 1.782, -5.337], [-6.148, 7.102, -5.337], [-4.61, 9.771, -5.338], [-0.0, 7.099, -5.366], [-3.071, 7.1, -5.356], [1.536, 4.447, -5.357], [-1.543, 4.443, -5.366], [1.539, 0.89, -4.719], [-4.61, 6.211, -4.728], [-3.074, 8.876, -4.722], [-3.076, 3.555, -4.731], [-1.536, 6.215, -4.731], [3.073, 3.557, -4.722], [-0.002, 3.559, -4.728], [1.538, 0.888, -2.832], [-4.614, 6.215, -2.832], [-3.076, 8.879, -2.832], [-3.076, 3.552, -2.832], [-1.538, 6.215, -2.832], [3.076, 3.552, -2.832], [0.0, 3.552, -2.832], [-4.614, 7.991, -2.209], [-3.076, 5.327, -2.209], [-1.538, 7.991, -2.209], [-1.538, 2.664, -2.209], [0.0, 5.327, -2.209], [0.0, 0.0, -2.209], [1.538, 2.664, -2.209], [-4.614, 7.991, -0.315], [-3.076, 5.327, -0.315], [-1.538, 7.991, -0.315], [-1.538, 2.664, -0.315], [0.0, 5.327, -0.315], [0.0, 0.0, -0.315], [1.538, 2.664, -0.315], [1.538, 0.888, 0.315], [-4.614, 6.215, 0.315], [-3.076, 8.879, 0.315], [-3.076, 3.552, 0.315], [-1.538, 6.215, 0.315], [3.076, 3.552, 0.315], [0.0, 3.552, 0.315], [1.538, 0.888, 2.203], [-4.614, 6.215, 2.203], [-3.076, 8.879, 2.203], [-3.076, 3.552, 2.203], [-1.538, 6.215, 2.203], [3.076, 3.552, 2.203], [0.0, 3.552, 2.203], [0.0, 1.776, 2.826], [-6.152, 7.103, 2.826], [-4.614, 9.767, 2.826], [0.0, 7.103, 2.826], [-3.076, 7.103, 2.826], [1.538, 4.44, 2.826], [-1.538, 4.44, 2.826], [0.006, 1.774, 4.736], [-6.15, 7.108, 4.736], [-4.622, 9.762, 4.724], [0.003, 7.097, 4.708], [-3.081, 7.109, 4.709], [1.54, 4.432, 4.709], [-1.542, 4.445, 4.708], [1.544, 0.891, 5.422], [-4.606, 6.201, 5.35], [-3.084, 8.884, 5.35], [-3.069, 3.536, 5.333], [-1.548, 6.229, 5.333], [3.077, 3.542, 5.35], [-0.008, 3.565, 5.35], [-1.564, 6.245, 7.205], [-3.06, 3.51, 7.205], [3.08, 3.536, 7.229], [-3.084, 8.886, 7.229], [-4.592, 6.167, 7.23], [-0.03, 3.591, 7.229], [-6.14, 8.883, 7.357], [-0.038, 5.408, 7.839], [-3.024, 5.25, 7.839], [-1.56, 8.033, 7.858], [-1.51, 2.619, 7.857], [-4.558, 7.918, 7.894], [1.504, 2.745, 7.894], [4.604, 2.655, 7.914], [-0.265, 5.832, 9.693], [-2.77, 4.843, 9.693], [1.24, 3.235, 9.723], [-4.268, 7.445, 9.726], [-1.696, 8.3, 9.744], [-1.349, 2.37, 9.742], [-0.006, -0.006, 9.824], [-4.519, 5.166, 10.994], [-0.86, 4.157, 10.99], [-2.201, 6.517, 10.995], [1.467, 5.488, 10.996], [0.446, 1.817, 11.142], [-5.892, 7.467, 11.147], [2.835, 3.192, 11.166], [-3.505, 8.849, 11.168], [-2.677, 4.663, 12.645], [-0.375, 6.004, 12.646], [2.315, 1.337, 12.653], [0.961, 3.685, 12.669], [-4.018, 6.981, 12.672], [-1.342, 2.353, 12.702], [-1.709, 8.316, 12.704], [0.013, 0.008, 12.751], [-0.857, 4.181, 14.148], [1.445, 5.511, 14.151], [-4.495, 5.156, 14.154], [-2.193, 6.483, 14.15], [2.786, 3.175, 14.163], [-3.546, 8.816, 14.164], [0.494, 1.853, 14.162], [-5.839, 7.495, 14.166], [-0.373, 5.997, 15.659], [-1.713, 8.32, 15.646], [0.01, 0.009, 15.644], [-1.338, 2.347, 15.649], [-2.676, 4.664, 15.659], [-4.018, 6.987, 15.652], [2.316, 1.341, 15.649], [0.966, 3.68, 15.655], [-4.502, 5.161, 17.135], [-5.851, 7.496, 17.116], [0.488, 1.844, 17.136], [-0.853, 4.169, 17.156], [-2.194, 6.492, 17.149], [-3.542, 8.827, 17.116], [2.797, 3.175, 17.122], [1.455, 5.501, 17.14], [-0.373, 5.996, 18.638], [-1.72, 8.328, 18.612], [0.012, 0.008, 18.606], [-1.33, 2.339, 18.635], [-2.674, 4.668, 18.64], [-4.023, 6.998, 18.611], [2.315, 1.337, 18.606], [0.971, 3.668, 18.634]]}, "structure_relaxed_in_r2scan": {"lattice_angstrom": [[4.614, 2.664, 0.0], [-7.689, 7.991, 0.0], [-2.305, 3.326, 34.841]], "species": ["Co", "Co", "Co", "Co", "Co", "Co", "Co", "Co", "Al", "Al", "Al", "Al", "Al", "Al", "Al", "Al", "Co", "Co", "Co", "Si", "Si", "Si", "Si", "Si", "Si", "Si", "C", "C", "C", "C", "C", "C", "C", "Si", "Si", "Si", "Si", "Si", "Si", "Si", "C", "C", "C", "C", "C", "C", "C", "Si", "Si", "Si", "Si", "Si", "Si", "Si", "C", "C", "C", "C", "C", "C", "C", "Si", "Si", "Si", "Si", "Si", "Si", "Si", "C", "C", "C", "C", "C", "C", "C", "Si", "Si", "Si", "Si", "Si", "Si", "Si", "C", "C", "C", "C", "C", "C", "C", "Si", "Si", "Si", "Si", "Si", "Si", "Si", "C", "C", "C", "C", "C", "C", "C", "Si", "Si", "Si", "Si", "Si", "Si", "Si", "C", "C", "C", "C", "C", "C", "C", "Si", "Si", "Si", "Si", "Si", "Si", "Si", "C", "C", "C", "C", "C", "C", "C", "Si", "Si", "Si", "Si", "Si", "Si", "Si", "Co", "Co", "Co", "Co", "Co", "Co", "Co", "Co", "Al", "Al", "Al", "Al", "Al", "Al", "Al", "Al", "Co", "Co", "Co", "Co", "Co", "Co", "Co", "Co", "Al", "Al", "Al", "Al", "Al", "Al", "Al", "Al", "Co", "Co", "Co", "Co", "Co", "Co", "Co", "Co", "Al", "Al", "Al", "Al", "Al", "Al", "Al", "Al"], "cartesian_positions_angstrom": [[-2.588, 7.844, -14.687], [2.422, 4.496, -14.68], [-1.255, 5.525, -14.695], [-3.536, 4.151, -14.696], [-3.92, 10.166, -14.649], [-4.876, 6.49, -14.648], [0.104, 3.191, -14.64], [-6.227, 8.834, -14.615], [-1.732, 3.667, -13.216], [-0.771, 7.33, -13.22], [0.565, 5.05, -13.21], [-3.037, 5.962, -13.21], [-4.376, 8.318, -13.175], [1.94, 2.706, -13.176], [-6.709, 6.985, -13.156], [-0.382, 1.352, -13.156], [0.058, 3.321, -11.762], [-4.785, 6.382, -11.758], [-6.21, 8.848, -11.755], [0.012, 5.292, -10.466], [-3.103, 5.357, -10.466], [-1.548, 2.667, -10.391], [-1.543, 7.982, -10.392], [-7.687, 7.993, -10.359], [1.602, 2.664, -10.316], [-4.583, 8.047, -10.315], [-3.093, 3.566, -9.828], [-1.536, 6.195, -9.829], [0.011, 3.548, -9.728], [-4.614, 6.227, -9.726], [-3.053, 8.891, -9.737], [3.097, 3.568, -9.738], [-6.137, 8.889, -9.686], [-3.084, 3.559, -7.91], [-1.536, 6.206, -7.91], [0.003, 3.547, -7.867], [-4.617, 6.221, -7.867], [-3.066, 8.882, -7.849], [3.082, 3.559, -7.849], [-6.151, 8.88, -7.831], [-0.004, 7.102, -7.268], [-1.541, 4.437, -7.269], [1.537, 4.449, -7.257], [-3.068, 7.098, -7.256], [-4.608, 9.771, -7.232], [-6.147, 7.105, -7.228], [0.003, 1.78, -7.228], [0.001, 1.78, -5.341], [-6.148, 7.102, -5.341], [-4.61, 9.77, -5.341], [-0.0, 7.101, -5.364], [-3.07, 7.099, -5.356], [1.537, 4.447, -5.356], [-1.54, 4.441, -5.364], [1.54, 0.889, -4.715], [-4.609, 6.213, -4.723], [-3.073, 8.876, -4.719], [-3.075, 3.555, -4.726], [-1.534, 6.214, -4.725], [3.074, 3.556, -4.719], [-0.0, 3.557, -4.723], [1.538, 0.888, -2.832], [-4.614, 6.215, -2.832], [-3.076, 8.879, -2.832], [-3.076, 3.552, -2.832], [-1.538, 6.215, -2.832], [3.076, 3.552, -2.832], [0.0, 3.552, -2.832], [-4.614, 7.991, -2.209], [-3.076, 5.327, -2.209], [-1.538, 7.991, -2.209], [-1.538, 2.664, -2.209], [0.0, 5.327, -2.209], [0.0, 0.0, -2.209], [1.538, 2.664, -2.209], [-4.614, 7.991, -0.315], [-3.076, 5.327, -0.315], [-1.538, 7.991, -0.315], [-1.538, 2.664, -0.315], [0.0, 5.327, -0.315], [0.0, 0.0, -0.315], [1.538, 2.664, -0.315], [1.538, 0.888, 0.315], [-4.614, 6.215, 0.315], [-3.076, 8.879, 0.315], [-3.076, 3.552, 0.315], [-1.538, 6.215, 0.315], [3.076, 3.552, 0.315], [0.0, 3.552, 0.315], [1.538, 0.888, 2.203], [-4.614, 6.215, 2.203], [-3.076, 8.879, 2.203], [-3.076, 3.552, 2.203], [-1.538, 6.215, 2.203], [3.076, 3.552, 2.203], [0.0, 3.552, 2.203], [0.0, 1.776, 2.826], [-6.152, 7.103, 2.826], [-4.614, 9.767, 2.826], [0.0, 7.103, 2.826], [-3.076, 7.103, 2.826], [1.538, 4.44, 2.826], [-1.538, 4.44, 2.826], [0.004, 1.773, 4.741], [-6.152, 7.108, 4.741], [-4.62, 9.763, 4.725], [0.001, 7.096, 4.708], [-3.084, 7.11, 4.709], [1.54, 4.429, 4.708], [-1.544, 4.444, 4.708], [1.547, 0.893, 5.423], [-4.605, 6.199, 5.346], [-3.086, 8.883, 5.349], [-3.07, 3.532, 5.324], [-1.552, 6.23, 5.325], [3.074, 3.54, 5.349], [-0.01, 3.567, 5.346], [-1.566, 6.246, 7.198], [-3.063, 3.511, 7.197], [3.074, 3.538, 7.233], [-3.088, 8.884, 7.234], [-4.594, 6.166, 7.228], [-0.033, 3.593, 7.228], [-6.148, 8.88, 7.37], [-0.043, 5.416, 7.829], [-3.02, 5.246, 7.829], [-1.564, 8.036, 7.846], [-1.512, 2.619, 7.847], [-4.558, 7.909, 7.908], [1.496, 2.752, 7.906], [4.592, 2.651, 7.91], [-0.258, 5.836, 9.687], [-2.764, 4.849, 9.688], [1.228, 3.256, 9.747], [-4.252, 7.423, 9.751], [-1.687, 8.29, 9.732], [-1.354, 2.384, 9.733], [-0.012, -0.009, 9.818], [-4.514, 5.191, 10.964], [-0.836, 4.15, 10.964], [-2.194, 6.526, 10.969], [1.479, 5.49, 10.974], [0.446, 1.803, 11.138], [-5.903, 7.471, 11.145], [2.853, 3.198, 11.159], [-3.491, 8.861, 11.164], [-2.673, 4.672, 12.632], [-0.367, 6.004, 12.632], [2.32, 1.339, 12.659], [0.967, 3.687, 12.664], [-4.01, 6.982, 12.669], [-1.339, 2.362, 12.692], [-1.698, 8.31, 12.697], [0.017, 0.009, 12.756], [-0.854, 4.188, 14.136], [1.448, 5.517, 14.144], [-4.489, 5.154, 14.156], [-2.186, 6.483, 14.143], [2.788, 3.18, 14.158], [-3.541, 8.816, 14.163], [0.498, 1.856, 14.152], [-5.832, 7.492, 14.166], [-0.369, 5.995, 15.674], [-1.706, 8.311, 15.664], [0.014, 0.014, 15.657], [-1.336, 2.358, 15.659], [-2.668, 4.666, 15.674], [-4.006, 6.98, 15.669], [2.317, 1.345, 15.66], [0.963, 3.689, 15.664], [-4.497, 5.158, 17.18], [-5.847, 7.494, 17.145], [0.49, 1.848, 17.151], [-0.85, 4.171, 17.193], [-2.189, 6.491, 17.185], [-3.54, 8.83, 17.145], [2.798, 3.182, 17.148], [1.459, 5.504, 17.185], [-0.37, 5.992, 18.686], [-1.719, 8.326, 18.651], [0.014, 0.016, 18.642], [-1.322, 2.342, 18.678], [-2.666, 4.669, 18.689], [-4.016, 6.997, 18.651], [2.313, 1.342, 18.638], [0.971, 3.668, 18.673]]}}, {"contact_face": "(110)", "contact_strains_percent": [2.7, -5.7], "area_angstrom2": 65.5, "formula": "C64Al42Co43Si70", "electron_barrier_eV": 1.21, "hole_barrier_eV": 1.93, "interface_energy_J_per_m2": 1.89, "rough_electron_barrier_at_the_opposite_face_eV": 1.92, "k_mesh": [6, 2, 1], "largest_force_eV_per_angstrom": 0.1, "relaxation_settled": true, "thickest_mixed_layer_angstrom": 0.0, "contact_atoms": 85, "contact_atoms_over_3.6_angstrom_from_the_semiconductors": 60, "structure_from_the_learned_potential": {"lattice_angstrom": [[4.614, 2.664, 0.0], [-6.152, 10.655, 0.0], [0.595, -3.52, 36.376]], "species": ["Al", "Al", "Al", "Al", "Al", "Al", "Co", "Co", "Co", "Co", "Co", "Co", "Co", "Co", "Co", "Co", "Al", "Al", "Al", "Al", "Al", "Al", "Co", "Co", "Si", "Si", "Si", "Si", "Si", "Si", "Si", "Si", "C", "C", "C", "C", "C", "C", "C", "C", "Si", "Si", "Si", "Si", "Si", "Si", "Si", "Si", "C", "C", "C", "C", "C", "C", "C", "C", "Si", "Si", "Si", "Si", "Si", "Si", "Si", "Si", "C", "C", "C", "C", "C", "C", "C", "C", "Si", "Si", "Si", "Si", "Si", "Si", "Si", "Si", "C", "C", "C", "C", "C", "C", "C", "C", "Si", "Si", "Si", "Si", "Si", "Si", "Si", "Si", "C", "C", "C", "C", "C", "C", "C", "C", "Si", "Si", "Si", "Si", "Si", "Si", "Si", "Si", "C", "C", "C", "C", "C", "C", "C", "C", "Si", "Si", "Si", "Si", "Si", "Si", "Si", "Si", "C", "C", "C", "C", "C", "C", "C", "C", "Si", "Si", "Si", "Si", "Si", "Si", "Si", "Si", "C", "C", "C", "C", "C", "C", "C", "C", "Si", "Si", "Si", "Si", "Si", "Si", "Co", "Co", "Co", "Co", "Co", "Co", "Co", "Al", "Al", "Al", "Al", "Al", "Al", "Co", "Co", "Co", "Co", "Co", "Co", "Al", "Al", "Al", "Al", "Al", "Al", "Al", "Al", "Al", "Al", "Al", "Al", "Co", "Co", "Co", "Co", "Co", "Co", "Al", "Al", "Al", "Al", "Al", "Al", "Co", "Co", "Co", "Co", "Co", "Co", "Al", "Al", "Al", "Al", "Al", "Al", "Co", "Co", "Co", "Co", "Co", "Co"], "cartesian_positions_angstrom": [[0.84, 6.712, -14.736], [-1.467, 5.382, -14.736], [-3.508, 8.934, -14.737], [2.901, 3.164, -14.718], [0.565, 1.814, -14.701], [-1.229, 10.25, -14.721], [0.711, 4.257, -14.773], [-3.657, 6.494, -14.797], [-3.402, 11.383, -14.774], [-5.691, 10.021, -14.775], [-1.595, 2.948, -14.753], [-1.33, 7.816, -14.776], [-4.656, 8.244, -12.782], [1.729, 2.514, -12.768], [-0.285, 6.008, -12.732], [-2.64, 4.76, -12.735], [1.853, 4.945, -12.751], [-2.493, 7.142, -12.767], [-4.554, 10.718, -12.72], [-2.229, 12.02, -12.72], [-0.425, 3.605, -12.678], [-0.177, 8.502, -12.694], [-0.585, 1.143, -12.58], [-2.389, 9.595, -12.598], [-4.618, 8.024, -10.508], [1.56, 2.648, -10.501], [-0.019, 5.396, -10.473], [-3.028, 5.281, -10.478], [-0.027, 0.067, -10.39], [-3.034, 10.603, -10.394], [3.098, 5.283, -10.345], [-1.563, 8.031, -10.348], [0.026, 8.88, -9.82], [0.009, 3.578, -9.816], [-1.539, 11.574, -9.782], [-4.589, 11.53, -9.78], [1.551, 6.193, -9.754], [-1.553, 6.24, -9.754], [-3.097, 8.869, -9.703], [3.054, 3.54, -9.696], [0.009, 8.883, -7.905], [0.004, 3.562, -7.902], [-1.538, 11.553, -7.887], [-4.606, 11.542, -7.885], [1.539, 6.212, -7.874], [-1.542, 6.222, -7.873], [-3.085, 8.879, -7.843], [3.069, 3.548, -7.838], [0.005, 1.784, -7.259], [-1.531, 9.771, -7.261], [0.001, 7.11, -7.259], [-1.535, 4.442, -7.258], [1.529, 4.442, -7.238], [-4.622, 9.773, -7.24], [-3.081, 7.1, -7.24], [-3.076, 12.425, -7.238], [-3.076, 12.428, -5.351], [0.004, 1.782, -5.361], [-1.533, 9.77, -5.362], [-4.617, 9.771, -5.352], [0.001, 7.108, -5.361], [-3.078, 7.102, -5.352], [1.534, 4.442, -5.351], [-1.536, 4.441, -5.361], [-1.538, 11.542, -4.716], [1.536, 0.89, -4.716], [-0.001, 8.88, -4.717], [-3.075, 8.882, -4.722], [1.538, 6.219, -4.721], [-1.536, 6.217, -4.721], [3.077, 3.554, -4.721], [-0.002, 3.553, -4.717], [-1.538, 11.543, -2.832], [1.538, 0.888, -2.832], [0.0, 8.879, -2.832], [-3.076, 8.879, -2.832], [1.538, 6.215, -2.832], [-1.538, 6.215, -2.832], [3.076, 3.552, -2.832], [0.0, 3.552, -2.832], [0.0, 10.655, -2.209], [-3.076, 10.655, -2.209], [-3.076, 5.327, -2.209], [-1.538, 7.991, -2.209], [-1.538, 2.664, -2.209], [0.0, 5.327, -2.209], [0.0, 0.0, -2.209], [1.538, 2.664, -2.209], [0.0, 10.655, -0.315], [-3.076, 10.655, -0.315], [-3.076, 5.327, -0.315], [-1.538, 7.991, -0.315], [-1.538, 2.664, -0.315], [0.0, 5.327, -0.315], [0.0, 0.0, -0.315], [1.538, 2.664, -0.315], [-1.538, 11.543, 0.315], [1.538, 0.888, 0.315], [0.0, 8.879, 0.315], [-3.076, 8.879, 0.315], [1.538, 6.215, 0.315], [-1.538, 6.215, 0.315], [3.076, 3.552, 0.315], [0.0, 3.552, 0.315], [-1.538, 11.543, 2.203], [1.538, 0.888, 2.203], [0.0, 8.879, 2.203], [-3.076, 8.879, 2.203], [1.538, 6.215, 2.203], [-1.538, 6.215, 2.203], [3.076, 3.552, 2.203], [0.0, 3.552, 2.203], [-3.076, 12.431, 2.826], [0.0, 1.776, 2.826], [-1.538, 9.767, 2.826], [-4.614, 9.767, 2.826], [0.0, 7.103, 2.826], [-3.076, 7.103, 2.826], [1.538, 4.44, 2.826], [-1.538, 4.44, 2.826], [-3.082, 12.427, 4.706], [-0.002, 1.787, 4.727], [-1.538, 9.755, 4.723], [-4.604, 9.76, 4.728], [0.014, 7.11, 4.725], [-3.086, 7.107, 4.712], [1.528, 4.444, 4.722], [-1.54, 4.428, 4.712], [-1.539, 11.532, 5.318], [1.534, 0.885, 5.359], [0.0, 8.888, 5.389], [-3.059, 8.857, 5.395], [1.547, 6.209, 5.389], [-1.54, 6.213, 5.281], [3.066, 3.555, 5.317], [-0.011, 3.576, 5.394], [-1.528, 6.219, 7.112], [-1.558, 11.556, 7.18], [3.079, 3.524, 7.179], [-4.653, 11.518, 7.25], [1.546, 6.192, 7.302], [-0.014, 8.895, 7.302], [-3.029, 8.82, 7.317], [-0.027, 3.618, 7.316], [-1.575, 13.295, 7.823], [1.51, 2.687, 7.824], [-3.067, 10.616, 7.825], [-3.036, 5.348, 7.821], [-4.633, 8.039, 7.918], [-1.505, 2.619, 7.917], [-0.047, 5.442, 7.93], [-1.459, 7.89, 7.932], [-0.676, 6.707, 9.441], [-4.959, 8.799, 9.642], [-1.008, 1.955, 9.641], [-2.96, 5.397, 9.652], [1.693, 2.708, 9.679], [-2.962, 10.765, 9.68], [3.961, 2.289, 9.756], [0.482, 7.378, 11.299], [-1.779, 6.073, 11.321], [-3.793, 9.599, 11.379], [0.267, 2.566, 11.378], [-1.504, 10.946, 11.463], [2.576, 3.877, 11.464], [-1.662, 8.532, 11.484], [0.408, 4.946, 11.482], [-1.914, 3.639, 11.504], [-3.956, 7.176, 11.507], [-3.656, 12.093, 11.703], [-5.929, 10.78, 11.746], [-0.498, 9.182, 13.506], [1.552, 5.631, 13.503], [-0.76, 4.311, 13.512], [-2.798, 7.84, 13.516], [1.326, 0.764, 13.652], [3.621, 2.09, 13.656], [-2.937, 5.407, 13.49], [-0.628, 6.74, 13.502], [-4.963, 8.958, 13.567], [-2.664, 10.286, 13.565], [-0.874, 1.876, 13.564], [1.425, 3.202, 13.563], [0.403, 4.97, 15.546], [-3.686, 12.075, 15.636], [-1.645, 8.517, 15.55], [-1.904, 3.637, 15.545], [-5.994, 10.743, 15.63], [-3.952, 7.185, 15.549], [0.279, 2.533, 15.586], [-3.816, 9.627, 15.592], [-1.777, 6.076, 15.537], [2.586, 3.864, 15.588], [-1.511, 10.96, 15.594], [0.532, 7.409, 15.532], [1.431, 3.197, 17.6], [-2.665, 10.291, 17.609], [-0.621, 6.743, 17.566], [-0.876, 1.865, 17.599], [-4.972, 8.958, 17.606], [-2.927, 5.411, 17.568], [-4.845, 11.406, 17.625], [-2.796, 7.85, 17.577], [-0.75, 4.305, 17.571], [-2.538, 12.738, 17.627], [-0.49, 9.182, 17.576], [1.558, 5.637, 17.569], [-3.692, 12.069, 19.629], [-1.644, 8.515, 19.6], [0.405, 4.969, 19.589], [-5.999, 10.737, 19.624], [-3.95, 7.182, 19.6], [-1.902, 3.638, 19.595], [-3.822, 9.625, 19.619], [-1.772, 6.077, 19.6], [0.279, 2.527, 19.61], [-1.512, 10.958, 19.629], [0.533, 7.407, 19.588], [2.586, 3.86, 19.61]]}, "structure_relaxed_in_r2scan": {"lattice_angstrom": [[4.614, 2.664, 0.0], [-6.152, 10.655, 0.0], [0.597, -3.517, 36.38]], "species": ["Al", "Al", "Al", "Al", "Al", "Al", "Co", "Co", "Co", "Co", "Co", "Co", "Co", "Co", "Co", "Co", "Al", "Al", "Al", "Al", "Al", "Al", "Co", "Co", "Si", "Si", "Si", "Si", "Si", "Si", "Si", "Si", "C", "C", "C", "C", "C", "C", "C", "C", "Si", "Si", "Si", "Si", "Si", "Si", "Si", "Si", "C", "C", "C", "C", "C", "C", "C", "C", "Si", "Si", "Si", "Si", "Si", "Si", "Si", "Si", "C", "C", "C", "C", "C", "C", "C", "C", "Si", "Si", "Si", "Si", "Si", "Si", "Si", "Si", "C", "C", "C", "C", "C", "C", "C", "C", "Si", "Si", "Si", "Si", "Si", "Si", "Si", "Si", "C", "C", "C", "C", "C", "C", "C", "C", "Si", "Si", "Si", "Si", "Si", "Si", "Si", "Si", "C", "C", "C", "C", "C", "C", "C", "C", "Si", "Si", "Si", "Si", "Si", "Si", "Si", "Si", "C", "C", "C", "C", "C", "C", "C", "C", "Si", "Si", "Si", "Si", "Si", "Si", "Si", "Si", "C", "C", "C", "C", "C", "C", "C", "C", "Si", "Si", "Si", "Si", "Si", "Si", "Co", "Co", "Co", "Co", "Co", "Co", "Co", "Al", "Al", "Al", "Al", "Al", "Al", "Co", "Co", "Co", "Co", "Co", "Co", "Al", "Al", "Al", "Al", "Al", "Al", "Al", "Al", "Al", "Al", "Al", "Al", "Co", "Co", "Co", "Co", "Co", "Co", "Al", "Al", "Al", "Al", "Al", "Al", "Co", "Co", "Co", "Co", "Co", "Co", "Al", "Al", "Al", "Al", "Al", "Al", "Co", "Co", "Co", "Co", "Co", "Co"], "cartesian_positions_angstrom": [[0.836, 6.711, -14.711], [-1.471, 5.382, -14.712], [-3.513, 8.933, -14.724], [2.896, 3.163, -14.709], [0.571, 1.82, -14.694], [-1.224, 10.256, -14.71], [0.705, 4.258, -14.773], [-3.661, 6.492, -14.794], [-3.398, 11.375, -14.768], [-5.697, 10.03, -14.768], [-1.597, 2.944, -14.742], [-1.336, 7.82, -14.762], [-4.658, 8.255, -12.768], [1.736, 2.51, -12.759], [-0.298, 6.019, -12.714], [-2.636, 4.745, -12.719], [1.849, 4.934, -12.742], [-2.505, 7.146, -12.755], [-4.551, 10.714, -12.708], [-2.233, 12.026, -12.709], [-0.431, 3.604, -12.669], [-0.181, 8.499, -12.681], [-0.572, 1.142, -12.626], [-2.383, 9.607, -12.639], [-4.611, 8.027, -10.504], [1.569, 2.65, -10.499], [-0.019, 5.387, -10.468], [-3.034, 5.282, -10.473], [-0.038, 0.072, -10.4], [-3.033, 10.588, -10.404], [3.101, 5.281, -10.346], [-1.562, 8.033, -10.349], [0.023, 8.885, -9.815], [0.015, 3.569, -9.811], [-1.543, 11.571, -9.793], [-4.592, 11.524, -9.791], [1.549, 6.19, -9.758], [-1.555, 6.236, -9.757], [-3.095, 8.863, -9.697], [3.052, 3.542, -9.691], [0.008, 8.88, -7.901], [0.005, 3.559, -7.898], [-1.541, 11.553, -7.888], [-4.606, 11.535, -7.887], [1.539, 6.208, -7.872], [-1.544, 6.22, -7.871], [-3.086, 8.875, -7.842], [3.067, 3.545, -7.837], [0.007, 1.779, -7.257], [-1.533, 9.771, -7.258], [0.001, 7.106, -7.255], [-1.535, 4.439, -7.255], [1.531, 4.44, -7.232], [-4.622, 9.769, -7.237], [-3.08, 7.098, -7.235], [-3.077, 12.422, -7.235], [-3.076, 12.426, -5.349], [0.005, 1.779, -5.358], [-1.533, 9.769, -5.359], [-4.617, 9.769, -5.35], [0.001, 7.105, -5.359], [-3.077, 7.099, -5.349], [1.534, 4.44, -5.348], [-1.535, 4.439, -5.359], [-1.537, 11.541, -4.715], [1.537, 0.888, -4.715], [-0.001, 8.878, -4.716], [-3.074, 8.88, -4.721], [1.539, 6.219, -4.719], [-1.535, 6.214, -4.719], [3.078, 3.552, -4.721], [-0.001, 3.552, -4.716], [-1.538, 11.543, -2.832], [1.538, 0.888, -2.832], [0.0, 8.879, -2.832], [-3.076, 8.879, -2.832], [1.538, 6.215, -2.832], [-1.538, 6.215, -2.832], [3.076, 3.552, -2.832], [0.0, 3.552, -2.832], [0.0, 10.655, -2.209], [-3.076, 10.655, -2.209], [-3.076, 5.327, -2.209], [-1.538, 7.991, -2.209], [-1.538, 2.664, -2.209], [0.0, 5.327, -2.209], [0.0, 0.0, -2.209], [1.538, 2.664, -2.209], [0.0, 10.655, -0.315], [-3.076, 10.655, -0.315], [-3.076, 5.327, -0.315], [-1.538, 7.991, -0.315], [-1.538, 2.664, -0.315], [0.0, 5.327, -0.315], [0.0, 0.0, -0.315], [1.538, 2.664, -0.315], [-1.538, 11.543, 0.315], [1.538, 0.888, 0.315], [0.0, 8.879, 0.315], [-3.076, 8.879, 0.315], [1.538, 6.215, 0.315], [-1.538, 6.215, 0.315], [3.076, 3.552, 0.315], [0.0, 3.552, 0.315], [-1.538, 11.543, 2.203], [1.538, 0.888, 2.203], [0.0, 8.879, 2.203], [-3.076, 8.879, 2.203], [1.538, 6.215, 2.203], [-1.538, 6.215, 2.203], [3.076, 3.552, 2.203], [0.0, 3.552, 2.203], [-3.076, 12.431, 2.826], [0.0, 1.776, 2.826], [-1.538, 9.767, 2.826], [-4.614, 9.767, 2.826], [0.0, 7.103, 2.826], [-3.076, 7.103, 2.826], [1.538, 4.44, 2.826], [-1.538, 4.44, 2.826], [-3.079, 12.429, 4.708], [-0.001, 1.786, 4.729], [-1.537, 9.757, 4.722], [-4.604, 9.76, 4.729], [0.015, 7.111, 4.723], [-3.084, 7.109, 4.711], [1.528, 4.444, 4.722], [-1.537, 4.429, 4.711], [-1.539, 11.533, 5.321], [1.538, 0.887, 5.355], [0.003, 8.89, 5.385], [-3.059, 8.859, 5.393], [1.549, 6.211, 5.385], [-1.54, 6.214, 5.278], [3.066, 3.555, 5.321], [-0.01, 3.574, 5.393], [-1.526, 6.222, 7.106], [-1.548, 11.561, 7.188], [3.087, 3.532, 7.188], [-4.645, 11.524, 7.245], [1.542, 6.199, 7.297], [-0.011, 8.89, 7.297], [-3.033, 8.825, 7.317], [-0.025, 3.614, 7.316], [-1.567, 13.301, 7.8], [1.518, 2.689, 7.829], [-3.062, 10.624, 7.829], [-3.034, 5.351, 7.812], [-4.633, 8.032, 7.922], [-1.512, 2.625, 7.921], [-0.049, 5.442, 7.928], [-1.462, 7.89, 7.928], [-0.681, 6.709, 9.427], [-4.959, 8.765, 9.649], [-1.038, 1.975, 9.648], [-2.95, 5.4, 9.648], [1.697, 2.687, 9.683], [-2.975, 10.779, 9.684], [3.985, 2.299, 9.713], [0.468, 7.372, 11.264], [-1.77, 6.08, 11.315], [-3.796, 9.585, 11.369], [0.252, 2.572, 11.369], [-1.512, 10.948, 11.466], [2.575, 3.869, 11.465], [-1.664, 8.532, 11.471], [0.407, 4.946, 11.47], [-1.925, 3.648, 11.506], [-3.953, 7.162, 11.507], [-3.66, 12.092, 11.688], [-5.933, 10.779, 11.719], [-0.499, 9.181, 13.51], [1.551, 5.631, 13.508], [-0.759, 4.31, 13.51], [-2.798, 7.841, 13.511], [1.325, 0.764, 13.635], [3.618, 2.088, 13.637], [-2.937, 5.406, 13.479], [-0.626, 6.74, 13.482], [-4.963, 8.958, 13.557], [-2.666, 10.284, 13.56], [-0.874, 1.875, 13.556], [1.423, 3.202, 13.559], [0.403, 4.97, 15.546], [-3.688, 12.075, 15.628], [-1.645, 8.516, 15.548], [-1.904, 3.638, 15.544], [-5.996, 10.743, 15.621], [-3.952, 7.184, 15.546], [0.277, 2.533, 15.589], [-3.818, 9.626, 15.591], [-1.776, 6.076, 15.531], [2.587, 3.861, 15.59], [-1.513, 10.961, 15.592], [0.531, 7.409, 15.525], [1.431, 3.196, 17.605], [-2.666, 10.291, 17.609], [-0.62, 6.744, 17.567], [-0.876, 1.865, 17.604], [-4.972, 8.96, 17.607], [-2.928, 5.412, 17.569], [-4.846, 11.406, 17.627], [-2.795, 7.848, 17.582], [-0.751, 4.306, 17.581], [-2.537, 12.737, 17.631], [-0.49, 9.184, 17.58], [1.558, 5.638, 17.576], [-3.693, 12.071, 19.635], [-1.643, 8.517, 19.607], [0.405, 4.971, 19.599], [-6.0, 10.739, 19.63], [-3.95, 7.185, 19.607], [-1.902, 3.639, 19.605], [-3.82, 9.624, 19.626], [-1.772, 6.078, 19.61], [0.276, 2.531, 19.625], [-1.513, 10.959, 19.635], [0.532, 7.411, 19.599], [2.586, 3.859, 19.625]]}}], "notes_on_the_results": {"notes": ["the search could add or remove atoms at the chemical potentials given, as if from a reservoir, and the interface energy includes what that gained; had the two crystals been their only source, with pure elements left over, the same cells would give 2.08 J/m², or less if those elements reacted in turn"]}, "run_times": ["structure search with the learned potential PET-MAD, 6 runs (104 to 254 atoms): 659 to 1,139 s each on 16 vCPUs (AMD EPYC, Intel Xeon).", "r²SCAN relaxation in our DFT code, 3 runs (186 to 254 atoms): 260 to 358 s each on 16 vCPUs (AMD EPYC).", "r²SCAN single point in our DFT code (254 atoms): 2,380 s on 16 vCPUs (Intel Xeon).", "r²SCAN single point in our DFT code, 2 runs (186 to 219 atoms): 174 to 279 s each on 16 vCPUs (AMD EPYC)."]}